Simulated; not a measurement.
{"formula": "Cu2HgSiTe4", "space_group": "I-42m", "property": "point defect", "of": {"defect": "Sm on Hg's site"}, "method": {"name": "r²SCAN+rVV10 supercell at one k-point, searched from several starting structures in PBEsol, corrected for its size, and set against HSE06's band edges, with the energies of the states that are stable or nearly so from a larger supercell of 128 atoms, with the 4f electrons of Sm held in the core, as many as Sm³⁺ has", "program": "VASP 6.6.1, with our DFT code for the band edges and the permittivity, and pydefect 0.10.1 for the correction", "known_error": "This sort of defect wasn't checked systematically, but donors' levels deeper than 0.1 eV were 0.4 eV from measured ones on average, and anion vacancies' 0.6 eV; any level at which the 4f shell of Sm gains or loses an electron is missing, and so is any charge that needs one; formation energies were 0.5 eV off for Schottky and Frenkel pairs, nearly all in halides, and a like calculation of neutral oxygen vacancies was 0.8 eV off; those tests had no larger supercell."}, "notes": ["The competing phases have Sm only as trivalent, so a real phase with another valence could raise the defect's least cost.", "Only the nearest neighbours are listed, so longer bonds may be left out.", "The remaining notes are on the crystal's structure and ground state.", "The ground state's two gaps alone don't show whether spin–orbit coupling has inverted the bands.", "r²SCAN+rVV10 puts Cu's and Ag's filled d levels too high, so such a compound's gap is typically 0.6 to 1.1 eV too narrow, and can close.", "With spin–orbit coupling a gap in r²SCAN+rVV10 is usually too narrow, unless the bands are inverted, so it needn't be nearer the real one than the gap without."], "caution": "Some of these results are doubtful; see the notes after them.", "values": {"host_band_gap_eV": 0.84, "stable_charges": [1, 0], "transition_levels": [{"charges": "+1/0", "above_valence_band_eV": 0.84, "below_conduction_band_eV": 0.01, "kind": "shallow donor"}], "formation_energy_with_fermi_level_at_valence_band_top_eV": {"+1": 1.31, "0": 2.15}, "formation_energy_with_fermi_level_in_mid_gap_eV": 1.74, "growth_for_these_energies": {"favours_the_defect": "most", "chemical_potentials_from_elements_at_0_K_eV": {"Sm": -4.15, "Hg": -0.19}, "in_equilibrium_with": ["solid Cu₄Si from our own calculations", "solid Cu₃SiTe₄ from Alexandria", "solid Hg₂SiTe₄ (structure by analogy)", "solid SmTe₃ from the Materials Project"]}}, "structure": {"cell": {"a": 6.116, "c": 11.78}, "sites": [["Cu", "4d", 0, 0.5, 0.25], ["Hg", "2a", 0, 0, 0], ["Si", "2b", 0, 0, 0.5], ["Te", "8i", 0.2295, 0.2295, 0.3646]], "relaxed_in": "r²SCAN+rVV10", "starting_structure": "a calculated one from the Materials Project"}, "ground_state": {"method": "r²SCAN+rVV10", "program": "our DFT code", "energy_above_hull_meV_per_atom": 0, "magnetic_order": "none"}, "notes_on_the_results": {"notes": ["Charges from +1 to −1 were calculated, in a supercell of 48 atoms whose images lie 11.3 Å apart. There, at one mean-value k-point, away from Γ, VASP relaxed 14 defect structures with PBEsol, and then, with r²SCAN+rVV10, the best at each charge that the defect held. A relaxation stops, often at its first step in the second functional, once it is predicted to gain under 4 meV more in the first or 8 meV in the second, and that gain is counted. One that runs out of steps may have up to 50 meV left. The size correction (after Kumagai and Oba) uses a static permittivity of 13.5 to 16.0 by axis, from our DFT code's perturbation theory with r²SCAN. That functional gives this crystal a direct gap of only 0.36 eV, so the permittivity is a rough one, from a coarse k-mesh that avoids the points of high symmetry.", "Aligned by the mean electrostatic potential, HSE06's valence-band top lies 0.41 eV below r²SCAN+rVV10's, and its conduction-band bottom 0.14 eV above r²SCAN+rVV10's, whose gap is 0.30 eV with the supercell's settings. These values leave out spin–orbit coupling, which narrows the ground state's gap by 0.16 eV. Unless it is said below, a deep level stays put while those edges move, so its depth changes by that edge's shift.", "With r²SCAN+rVV10, VASP also relaxed the states that are stable or nearly so in a larger supercell, of 128 atoms whose images lie 17.0 Å apart, and corrected them likewise. That changed their energies by +0.13 eV at +1 and +0.21 eV at 0. The results include those changes, while the structures and any other state's energy are the first cell's. Counting from the valence-band top, the first cell alone gave (+1/0) shallow, under 0.01 eV from the conduction-band bottom by a hydrogen-like model. A still larger cell might move the formation energy by up to as much again, either way.", "The level (+1/0) is shallow: no deeper state of its electron was found by a search that began in PBEsol, and a hydrogen-like model with a calculated band mass of 0.16 free-electron masses binds it by under 0.01 eV.", "At a charge of +1, it has 6 Te at 2.97 to 3.55 Å, 2 Cu at 3.00 Å and 1 Si at 3.27 Å, where Hg had 4 Te at 2.83 Å (of which 1 Te is now 4.21 Å away), and lies 1.8 Å off the site.", "The 4f electrons of Sm are held in the core, so any band edge, level or trapping that they would bring is left out. At a charge of −1 the extra electrons spread widely from each of the search's usual starting structures that settled in PBEsol, whose conduction band lies too low. So four distorted starting structures were relaxed again at a k-point where that band lies 0.42 eV higher. None gave a settled structure with those electrons localised in the gap. A DX centre isn't ruled out.", "With the Fermi level at the valence-band top, the formation energy is 3.65 eV at a charge of −1. By these runs that charge is never stable, and in a larger cell the defect may not keep it."]}, "run_times": {"this_property": ["Our DFT code, r²SCAN single point, 2 runs (8 atoms): 7 s (75 k-points) and 16 s (200 k-points) on 4 vCPUs (AMD EPYC).", "Our DFT code, r²SCAN single point with band energies, 4 runs (8 atoms, 5×5×5 k-mesh): from 11 s (bands at 3 k-points) to 19 s (bands at 70 k-points) on 4 vCPUs (AMD EPYC), summing to 55 s.", "Our DFT code, HSE06 single point with band energies (8 atoms, 75 k-points, bands at 2 k-points): 59 s on 16 vCPUs (AMD EPYC).", "Our DFT code, HSE06 single point (8 atoms, 75 k-points): 40 s on 16 vCPUs (AMD EPYC).", "Our DFT code, r²SCAN DFPT permittivity and Born charges with their ground state (8 atoms, 75 k-points): 3.9 min on 16 vCPUs (AMD EPYC).", "Our DFT code, r²SCAN DFPT Γ-point phonons with their ground state (8 atoms, 75 k-points): 12 min on 16 vCPUs (AMD EPYC).", "pydefect, finite-size charge corrections, 13 runs: 2 to 3 s each on 4 vCPUs (AMD EPYC), summing to 34 s.", "Its runs, timed or not, include those on the perfect crystal, and any on an element, but not those behind its hull of competing phases."]}}